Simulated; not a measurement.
{"material": "rutile TiO₂ with 1 Ce for Ti in 8 formula units, stress-free", "wanted": "its permittivity, soft modes and gap, as a capacitor's dielectric", "series": ["rutile TiO₂ with 1 M for Ti in 8 formula units, stress-free: M changes", "rutile TiO₂ with n times 1 Ce for Ti, in the lowest arrangement found, stress-free: the share changes", "rutile TiO₂ with n times 1 Ce for Ti, with its cations in a quasi-random order, stress-free: the share changes"], "method": "Plane-wave PAW DFT in VASP 6.6.1 (a patched build, r10), at 0 K and without spin, in a neutral periodic cell, Ti₇CeO₁₆. It has a cutoff of 600 eV, mostly the GW potentials, a correction for Pulay stress, and 16 k-points, moved a quarter of a step off Γ. The learned potential PET-MAD searched for distortions from 34 shaken starts, and PBEsol relaxed its lowest 2 minima and went on from the lowest. Each functional relaxed the atoms and the lattice itself, and went on downhill wherever a vibration at Γ was unstable, alone or with a strain, whose stiffness was taken from the learned potential. So only distortions with this cell's period were tried. Force constants are by central differences: along all 69 directions in PBEsol, and along the soft and polar ones (14 in r²SCAN+rVV10 and 12 in the LDA) in the others, with PBEsol's between the rest. Optical permittivities and Born charges are by perturbation theory, which VASP doesn't have for meta-GGAs. So each permittivity that is labelled r²SCAN+rVV10 has that functional's structure and forces, but PBEsol's optical part and Born charges on that structure. For fields of 1 MV/cm, the atoms are relaxed at fixed strain under the field's forces on their zero-field Born charges, with the symmetry that the field leaves. Gaps are on a finer mesh through Γ. A hybrid's is for the r²SCAN+rVV10 structure, as PBEsol's gap there plus the hybrid's change from it on a coarse mesh. The dielectric-dependent hybrid is PBE0 with its share of exact exchange set to 1 over PBEsol's mean optical permittivity there.", "definitions": "Permittivities are relative and at fixed strain, for one domain with classical ions at 0 K, and have no part from moving walls, hopping defects or carriers. a, b and c are the conventional axes of the ideal rutile structure, as this cell deforms them. Where it shears them, values along a, b and c are along the three perpendicular directions that lie nearest to them. A mean is a third of the trace. A numerical range is for every force constant being 0.1 eV/Å² stiffer or softer, and a permittivity is given as over a value where a direction that carries a dipole is too flat to resolve. The permittivity between two fields is the change in electric displacement over the change in field, each applied to the relaxed cell. An axis's soft mode is the lowest transverse vibration that gives at least a tenth of the ions' permittivity along it, or else the one that gives most. Where several give about a tenth, a slight change in the forces can change which that is. A negative frequency is an imaginary one. A polar distortion is one that allows a polarisation which the ions on their ideal sites wouldn't, and may be only a dopant's off-centring. Shifts are from the nearest ideal sites, less the anions' mean shift. Their polarisation has no part from the electrons, and includes that of the atoms that move around a dopant or vacancy, which isn't ferroelectricity. Space groups hold within 0.012 Å, and coordinations are Hoppe's effective ones. A cell's framework is the bonds of the cations on Ti's sites, up to 1.3 times each one's mean length. The cell counts as its phase while it keeps most of the ideal framework's bonds, gains few others, and keeps roughly its shape, so it may be tilted, distorted, or rebuilt around a dopant.", "known_errors": ["Against measurements, where the first method is judged by marks that were set beforehand. In these checks alone, a cell with any polar distortion counts as having a 1/ε of 0, since none of the measured crystals is ferroelectric.", "1/ε of rutile, anatase, SnO₂ and GeO₂ at room temperature, in r²SCAN+rVV10, PBEsol and the LDA: 7 values are off by a mean 27%, 31% and 21%, or with signs −23%, −31% and −19% (mark 20%). That misses.", "1/ε of rutile, titanates and BaZrO₃ under 50 K, in r²SCAN+rVV10, PBEsol and the LDA: 6 values are off by a mean 32%, 49% and 31%, or with signs −27%, −49% and −2.7% (mark 20%). That misses.", "1/ε between undoped oxides or their axes, in r²SCAN+rVV10, PBEsol and the LDA: 20 changes are off by 23%, 24% and 26% of their mean size (mark 50%); the sign is right in 20, 20 and 20 of 20 (mark 80%). That passes. Scored again afterwards, with each polar cell's own permittivity: 20 changes are off by 24%, 26% and 26% of their mean size; the sign is right in 20, 19 and 20 of 20.", "1/ε with doping or alloying, in rutile, perovskites and MgO, where Al in rutile has only a sign, in r²SCAN+rVV10, PBEsol and the LDA: 7 changes are off by 132%, 122% and 136% of their mean size (mark 50%); the sign is right in 8, 5 and 7 of 10 (mark 80%). That misses. Scored again afterwards, with each polar cell's own permittivity: 7 changes are off by 62%, 72% and 63% of their mean size; the sign is right in 8, 6 and 7 of 10.", "SrTiO₃'s permittivity between ±1 MV/cm at room temperature, from a fit that is probably extrapolated, and which of two directions in rutile a field lowers more, in r²SCAN+rVV10, PBEsol and the LDA: 1 value is off by 39%, 54% and 17%, or with signs 39%, 54% and 17% (mark 30%); the sign is right in 1, 1 and 1 of 1 (mark 100%). That misses.", "Undoped oxides' soft modes at room temperature, in r²SCAN+rVV10, PBEsol and the LDA: 11 values are off by a mean 17%, 27% and 15%, or with signs −14%, −27% and −9% (mark 15%). That misses.", "Undoped oxides' lattice constants at room temperature, in r²SCAN+rVV10, PBEsol and the LDA: 12 values are off by a mean 0.2%, 0.3% and 1.2%, or with signs −0.2%, −0.3% and −1.2% (mark 0.5%). That passes.", "Undoped oxides' optical permittivity, which for the first method is PBEsol's on its structure, in r²SCAN+rVV10, PBEsol and the LDA: 7 values are off by a mean 15%, 16% and 15%, or with signs 15%, 16% and 15% (mark 10%). That misses.", "Undoped oxides' gaps, mostly optical ones, in HSE06, the dielectric-dependent hybrid, r²SCAN+rVV10, PBEsol and the LDA: 18 values are off by a mean 8%, 6%, 29%, 42% and 40%, or with signs −2.6%, 3.0%, −29%, −42% and −40% (mark 10%); 11 changes are off by 38%, 20%, 38%, 48% and 43% of their mean size (mark 50%); the sign is right in 10, 11, 10, 9 and 10 of 11 (mark 80%). That passes.", "Undoped rutile TiO₂ is much too soft here. Its permittivity in r²SCAN+rVV10 is about 270 along a and 440 along c, against a measured 90 and 167 at room temperature, and 115 and 251 at 4 K (Samara and Peercy). So it probably turns polar too readily with strain or dopants. In PBEsol even the stress-free crystal distorts, by its vibration at (½, ½, ¼), which the real one doesn't.", "A ferroelectric cell's permittivity is that of one frozen domain. So a dopant or strain that makes it more polar can lower it here, and yet raise it at room temperature, by bringing the Curie point nearer. No such permittivity has a check against measurements.", "A finer k-mesh moved a soft mode's force constant by up to 0.1 eV/Å² in rutile, anatase and SrTiO₃, which is about 3% of a permittivity of 100, and 30% of one of 1,000. Equivalent axes can differ by as much. Four cases were repeated whole on finer meshes, which moved their gaps by under 1%.", "In the first 63 repeats in Quantum ESPRESSO, with other potentials, PBEsol's 1/ε differed by a median 3%. Soft crystals differed more: KTaO₃'s permittivity was about 330 here and 2,500 there, and BaO's 109 and 75.", "A doped cell is one arrangement, and not an average over them. So the arrangement, and the cell's shape, can decide the sign of a change, and of a trend with the share.", "The learned potential slightly favours polar forms. Of the first 135 cells that were searched again from another seed, two ended lower, by 1 and 4 meV per formula unit. "], "doubts": ["Some of these results are doubtful; see the notes after them."], "principal_static_permittivities": {"r²SCAN+rVV10": [67.1, 128, 198], "PBEsol": [37.4, 81.4, 150]}, "its_share_of_the_ions'_permittivity": {"r²SCAN+rVV10": [0.2, 0.2, 0.21], "PBEsol": [0.36, 0.36, 0.12]}, "the_cell's_lowest_and_highest_optical_vibration_per_cm": {"PBEsol": [31, 790]}, "gap_eV": {"r²SCAN+rVV10": 2.07, "PBEsol": 1.81, "HSE06": 3.57, "dielectric-dependent hybrid": 3.2}, "dielectric-dependent_hybrid's_share_of_exact_exchange": 0.14, "space_group": {"r²SCAN+rVV10": "Cm, with a polar distortion", "PBEsol": "Cm, with a polar distortion", "LDA": "P1, with a polar distortion"}, "a_b_c_A": {"r²SCAN+rVV10": [4.676, 4.676, 3.041], "PBEsol": [4.707, 4.707, 3.025]}, "angles_deg": {"r²SCAN+rVV10": [90.0, 90.0, 92.1], "PBEsol": [89.9, 90.1, 92.9]}, "volume_per_formula_unit_A3": {"r²SCAN+rVV10": 33.23, "PBEsol": 33.47}, "polarisation_of_the_ions'_shifts_by_formal_charges_uC_per_cm2": {"r²SCAN+rVV10": 6.7, "PBEsol": 9.7}, "what_explains_them_in_r²SCAN+rVV10": {"by_element": {"Ti": {"shortest_bond_A": 1.828, "coordination": 5.5, "largest_shift_A": 0.27}, "Ce": {"shortest_bond_A": 2.161, "coordination": 6.0, "largest_shift_A": 0.01}, "O": {"largest_shift_A": 0.27}}, "framework's_bonds": {"ideal": 48, "lost": 0, "new": 0}, "valence_edge": {"elements'_shares": {"O": 0.98}}, "conduction_edge": {"elements'_shares": {"Ce": 0.98}}}, "changes": {"from": "rutile TiO₂, stress-free", "the gap, in eV": {"r²SCAN+rVV10": -0.14, "PBEsol": -0.06, "HSE06": 0.17, "dielectric-dependent hybrid": 0.2, "methods_agree_on_the_sign": "no"}}, "r²SCAN+rVV10_structure": {"cell_A": [[4.59, 4.59, 0.0], [4.761, -4.762, 0.003], [-4.678, 0.088, -6.084]], "fractional_positions": {"Ti": "0.3836 0.9192 0.7673; 0.8659 0.3302 0.7318; 0.2533 0.2708 0.5065; 0.6243 0.1056 0.2487; 0.9999 0.9880 0.9997; 0.7551 0.7254 0.5102; 0.4974 0.5130 0.9948", "Ce": "0.1249 0.6259 0.2499", "O": "0.3733 0.1816 0.7466; 0.3719 0.5632 0.7437; 0.0668 0.7747 0.5420; 0.4752 0.7747 0.5420; 0.1268 0.3062 0.2536; 0.1226 0.9444 0.2452; 0.1835 0.4785 0.9576; 0.8770 0.0705 0.7541; 0.8782 0.6864 0.7564; 0.5502 0.2419 0.4896; 0.9393 0.2419 0.4896; 0.6264 0.4443 0.2528; 0.3098 0.0095 0.0093; 0.6995 0.0095 0.0093; 0.6209 0.8159 0.2417; 0.7741 0.4785 0.9576"}}, "notes_on_the_results": {"doubts": ["In the LDA a vibration that carries a dipole is so soft that the static permittivity along c (the most polarisable axis in PBEsol) is uncertain by more than 20%.", "The functionals differ more than twofold on the polarisation of its ions' shifts, so their static permittivities are for different states.", "In r²SCAN+rVV10, PBEsol and the LDA the cell is polar, so its permittivity may be a frozen ferroelectric's, and far from that at room temperature.", "In r²SCAN+rVV10 a vibration is so flat that the space group, and the directions of any tilts or polarisation, aren't settled."]}, "run_times": ["a search with the learned potential PET-MAD, 4 runs (24 atoms): 49 to 138 s each on 16 vCPUs (AMD EPYC, Intel Xeon).", "PBEsol relaxation in VASP, 10 runs (24 atoms): 125 to 1,256 s each on 16 vCPUs (AMD EPYC, Intel Xeon).", "PBEsol forces on displaced atoms in VASP, 12 runs (24 atoms): 725 to 1,737 s each on 16 vCPUs (AMD EPYC, Intel Xeon).", "r²SCAN+rVV10 relaxation in VASP, 5 runs (24 atoms): 345 to 1,509 s each on 16 vCPUs (AMD EPYC).", "PBEsol permittivity and Born charges by perturbation theory in VASP, 3 runs (24 atoms): 617 to 1,110 s each on 16 vCPUs (AMD EPYC, Intel Xeon).", "r²SCAN+rVV10 forces on displaced atoms in VASP, 8 runs (24 atoms): 873 to 1,802 s each on 16 vCPUs (AMD EPYC).", "r²SCAN+rVV10 relaxation under constant forces in VASP, 5 runs (24 atoms): 1,096 to 3,302 s each on 16 vCPUs (AMD EPYC, Intel Xeon).", "r²SCAN+rVV10 levels on a fine mesh in VASP (24 atoms): 663 s on 16 vCPUs (Intel Xeon).", "PBEsol relaxation under constant forces in VASP, 2 runs (24 atoms): 409 to 496 s each on 16 vCPUs (AMD EPYC, Intel Xeon).", "PBEsol levels on a fine mesh in VASP, 5 runs (24 atoms): 348 to 725 s each on 16 vCPUs (AMD EPYC).", "LDA relaxation in VASP, 6 runs (24 atoms): 135 to 1,278 s each on 16 vCPUs (AMD EPYC, Intel Xeon).", "LDA forces on displaced atoms in VASP, 11 runs (24 atoms): 190 to 1,067 s each on 16 vCPUs (AMD EPYC).", "LDA permittivity and Born charges by perturbation theory in VASP (24 atoms): 1,058 s on 16 vCPUs (AMD EPYC).", "LDA relaxation under constant forces in VASP, 2 runs (24 atoms): 702 to 757 s each on 16 vCPUs (AMD EPYC, Intel Xeon).", "LDA levels on a fine mesh in VASP (24 atoms): 405 s on 16 vCPUs (AMD EPYC).", "HSE06 single point in VASP, 4 runs (24 atoms): 642 to 853 s each on 32 vCPUs (AMD EPYC).", "dielectric-dependent hybrid single point in VASP (24 atoms): 696 s on 32 vCPUs (AMD EPYC)."]}